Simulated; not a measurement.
{"formula": "HgP2", "space_group": "P4_32_12", "property": "spin–orbit splittings at the band edges", "method": {"name": "r²SCAN with spin–orbit coupling", "program": "dft", "known_error": "In our tests on 11 semiconductors with no atom heavier than tellurium, r²SCAN's split-off energies were typically 5% under the measured ones (in Carrier and Wei, arXiv:cond-mat/0403409), while its gaps are usually too narrow, and its spin splittings have had only one test against measurement (Sakano et al., arXiv:1205.3005)."}, "notes": ["The bands, and so the gap, were made self-consistent with spin–orbit coupling, with no atom moved.", "Coordinates of k are in the reciprocal axes of the conventional cell.", "The remaining notes are on the crystal's structure and ground state.", "The gap in r²SCAN is typically 20 to 30% too narrow, by our tests."], "structure": {"cell": {"a": 5.291, "c": 19.747}, "sites": [["Hg", "8b", 0.1294, 0.3486, 0.2047], ["P", "8b", 0.0181, 0.0192, 0.6257], ["P", "8b", 0.1892, 0.708, 0.4343]], "relaxed_in": "r²SCAN", "starting_structure": "a guess, made by putting other elements into another crystal's structure, and relaxing or resizing it with learned potentials"}, "values": {"r²SCAN_gap_without_the_coupling_eV": 1.36, "r²SCAN_gap_with_the_coupling_eV": 1.35, "valence_top_at": "near k = (0.29, 0.29, 0)", "conduction_bottom_at": "M", "valence_spin_splitting_meV": 60, "conduction_spin_splitting_meV": 0}, "ground_state": {"method": "r²SCAN", "program": "dft", "energy_above_hull_meV_per_atom": 0, "magnetic_order": "none"}, "notes_on_the_results": {"notes": ["Without the coupling, neither edge is a threefold level that lies clear of the other bands, so no split-off energy is given.", "Spins at the valence edge: the band's two branches lie 60 meV apart. The edge is a valley away from the k-points at which time reversal makes them meet, so it has no linear coefficient. Of such points the band comes nearest to the edge at Γ, 62 meV lower, near which its branches part by 2αk, with α of 0.15 eV Å across [0 0 1] and next to nothing along it.", "Spins at the conduction edge: the band's two branches lie within 1 meV of each other. At M the level is fourfold, or nearly, so no one linear coefficient describes it."]}, "run_times": {"this_property": ["r²SCAN+SOC single point with band energies (24 atoms, 18 k-points, with a search for the band edges over many further k-points): 6.1 min on 16 vCPUs (Intel Xeon)."]}}